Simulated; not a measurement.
{"formula": "Cu3In2GaSe6", "space_group": "C2", "property": "point defect", "of": {"defect": "F on Se's site", "site": ["Se", "4c", 0.2306, 0.3798, 0.4897]}, "method": {"name": "HSE06 supercell at one k-point, with the atoms held where r²SCAN left them after a search in PBEsol, and corrected for its size", "program": "VASP 6.6.1, with our DFT code for the band gap and the permittivities, and pydefect 0.10.1 for the correction"}, "notes": ["Only the nearest neighbours are listed, so longer bonds may be left out.", "The remaining notes are on the crystal's structure and ground state.", "r²SCAN puts Cu's and Ag's filled d levels too high, so such a compound's gap is typically 0.6 to 1.1 eV too narrow, and can close."], "caution": "Some of these results are doubtful; see the notes after them.", "values": {"host_band_gap_eV": 0.95, "stable_charges": [1, 0], "further_charges_may_be_stable": true, "transition_levels": [{"charges": "+1/0", "above_valence_band_eV": null, "below_conduction_band_eV": null}]}, "structure": {"cell": {"a": 8.107, "b": 11.491, "c": 12.828, "beta": 108.41}, "sites": [["Cu", "2a", 0, 0, 0], ["Cu", "2b", 0, 0.2508, 0.5], ["Cu", "4c", 0.1661, 0.502, 0.3288], ["Cu", "4c", 0.1717, 0.7517, 0.8412], ["In", "2a", 0, 0.501, 0], ["In", "2b", 0, 0.7516, 0.5], ["In", "4c", 0.1656, 1.0014, 0.3295], ["Ga", "4c", 0.1659, 0.2509, 0.8318], ["Se", "4c", 0.0745, 0.6287, 0.6802], ["Se", "4c", 0.0765, 0.8686, 0.1552], ["Se", "4c", 0.089, 0.3692, 0.1752], ["Se", "4c", 0.0968, 0.1321, 0.6652], ["Se", "4c", 0.2306, 0.3798, 0.4897], ["Se", "4c", 0.2326, 0.1303, -0.0034]], "relaxed_in": "r²SCAN", "starting_structure": "a calculated one from the Materials Project"}, "ground_state": {"method": "r²SCAN", "program": "our DFT code", "energy_above_hull_meV_per_atom": 4, "magnetic_order": "none"}, "notes_on_the_results": {"notes": ["Charges from +1 to −1 were calculated, in a supercell of 72 atoms whose images lie 11.5 Å apart. There, at one mean-value k-point, away from Γ, VASP relaxed 13 defect structures with PBEsol, and then, with r²SCAN, the best at each charge that the defect held. A relaxation stops, often at its first step in the second functional, once it is predicted to gain under 4 meV more in the first or 8 meV in the second, and that gain is counted. One that runs out of steps may have up to 50 meV left. The size correction (after Kumagai and Oba) uses a static permittivity of 11.7 to 12.3 by axis, from our DFT code's perturbation theory with r²SCAN. That functional gives this crystal a direct gap of only 0.20 eV, so the permittivity is a rough one, from a coarse k-mesh that avoids the points of high symmetry. Of three sites it is on the one that is lowest at a charge of +1, by 0.00 and 0.05 eV in PBEsol. Its other charges were started only there, and on another site its levels may differ. Of the six sites that Se has, only three were calculated.", "VASP then ran HSE06 on three of the defect's structures and on the perfect cell, with the atoms held. Those are the states that were stable in r²SCAN or might become so, and the hybrid hasn't tested any other charge. The valence-band top is the perfect cell's highest level, moved by r²SCAN's step from its k-point to the true top, and the gap of 1.0 eV is HSE06's by our DFT code.", "As the Fermi level rises through the gap, the defect's charge goes from +1 to 0. (+1/0) isn't settled: at a charge of 0, not every starting structure settled in the search for a distortion that traps its electron. It isn't known whether the defect can turn negative.", "Counting from the valence-band top, the study from r²SCAN's energies, in the same gap, has (+1/−1) unsettled at 0.88 eV.", "At a charge of +1, it has 2 In at 2.17 Å, where Se had 2 Cu at 2.42 Å and 2 In at 2.61 Å (of which 2 Cu are now 3.48 to 3.60 Å away), and lies 0.9 Å off the site.", "These further numbers aren't settled. By HSE06's own states, at +1, 0 and −1, (+1/0) lies 0.51 eV inside the conduction band. The energy of so spread an electron depends on the cell. At its one k-point, the perfect crystal's lowest empty level lies 0.94 eV above the conduction-band bottom, and the electron gains up to 0.08 eV by exchange with itself."], "on_the_method": {"known_error": "Twenty donors' levels were 0.13 eV from measured ones on average, but the eight deeper than 0.1 eV were 0.3 off and the worst 1.2."}}, "run_times": {"this_property": ["Our DFT code, r²SCAN single point (24 atoms, 18 k-points): 31 s on 4 vCPUs (AMD EPYC).", "Our DFT code, HSE06 single point, 2 runs (24 atoms, 30 k-points): 5.0 to 5.2 min each on 32 vCPUs (AMD EPYC).", "Our DFT code, HSE06 single point with band energies (24 atoms, 30 k-points, bands at 5 k-points): 8.4 min on 32 vCPUs (AMD EPYC).", "Our DFT code, r²SCAN single point with band energies (24 atoms, 45 k-points, bands at 4 k-points): 22 s on 16 vCPUs (AMD EPYC).", "Our DFT code, r²SCAN DFPT permittivity and Born charges with their ground state (24 atoms, 18 k-points): 20 min on 16 vCPUs (AMD EPYC).", "Our DFT code, r²SCAN DFPT Γ-point phonons with their ground state (24 atoms, 18 k-points): 3.8 min on 16 vCPUs (AMD EPYC).", "pydefect, finite-size charge corrections, 14 runs: 2 to 4 s each on 4 vCPUs (AMD EPYC), summing to 43 s.", "Its runs, timed or not, include those on the perfect crystal, and the semilocal search for the defect's structures."]}}